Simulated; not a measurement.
{"formula": "Ta6NbRu3", "space_group": "P2_1/m", "property": "relaxed structure and formation energy", "method": {"name": "r²SCAN", "program": "dft", "known_error": "On alloys and other crystals with few anions or none in our tests, it missed measured formation enthalpies by 0.05 eV per atom and volumes by 1.5% on average. Its competing phases and elements may have used any of our builds. Put on one zero, their energies agreed within 0.13 meV per atom in nine of ten, but about one magnetic run in fifty ended in another state."}, "notes": ["A learned potential took the relaxation's first steps, and DFT finished it. No distortion of lower symmetry was looked for, except any that an order of spins or orbitals brings, so the crystal may be unstable against one.", "The values with spin–orbit coupling rest on a further run, with no atom moved. All the others leave it out.", "The hull is built from a list of measured and predicted phases of these elements, in the same method. Most of those were relaxed by a learned potential and then loosely by DFT, which in a few left the potential's cell as it was.", "In our tests the cohesive energies of 22 transition metals missed by 0.4 eV per atom on average, and a compound carries its elements' errors in proportion.", "The states at the Fermi level are averaged over about 0.1 eV.", "A label such as Ta1 counts that element's sites, in the structure's order.", "The formation energy is relative to bcc Ta, bcc Nb and hcp Ru.", "Our list of phases has no other structure of this formula, so none was compared."], "structure": {"cell": {"a": 7.904, "b": 4.523, "c": 9.588, "beta": 105.47}, "sites": [["Ta", "2e", 0.0491, 0.25, 0.4009], ["Ta", "2e", 0.2452, 0.25, 0.9994], ["Ta", "2e", 0.3476, 0.25, 0.3028], ["Ta", "2e", 0.4463, 0.25, 0.5991], ["Ta", "2e", 0.6549, 0.25, 0.2024], ["Ta", "2e", 0.8532, 0.25, 0.7986], ["Nb", "2e", 0.5491, 0.25, 0.8977], ["Ru", "2e", 0.143, 0.25, 0.6975], ["Ru", "2e", 0.7581, 0.25, 0.4973], ["Ru", "2e", 0.9512, 0.25, 0.1018]], "relaxed_in": "r²SCAN", "before_relaxation": {"source": "a calculated one from the Alexandria database", "space_group": "P2_1/m", "cell": {"a": 7.936, "b": 4.555, "c": 9.639, "beta": 105.46}, "sites": [["Ta", "2e", 0.0487, 0.25, 0.4006], ["Ta", "2e", 0.2457, 0.25, 0.9997], ["Ta", "2e", 0.3477, 0.25, 0.3025], ["Ta", "2e", 0.4469, 0.25, 0.5992], ["Ta", "2e", 0.654, 0.25, 0.202], ["Ta", "2e", 0.8536, 0.25, 0.7986], ["Nb", "2e", 0.5493, 0.25, 0.898], ["Ru", "2e", 0.1436, 0.25, 0.6975], ["Ru", "2e", 0.7569, 0.25, 0.4976], ["Ru", "2e", 0.9509, 0.25, 0.1018]]}}, "values": {"formation_energy_eV_per_atom": -0.32, "energy_above_hull_meV_per_atom": 24, "cohesive_energy_eV_per_atom": 7.63, "band_gap_eV": 0.0, "states_at_fermi_level_per_eV_per_atom": 0.48, "unenhanced_sommerfeld_coefficient_mJ_per_K2_per_mol_of_atoms": 1.13, "density_g_per_cm3": 14.9, "volume_Å3_per_atom": 16.52, "magnetic_order": "none", "formation_energy_with_spin_orbit_eV_per_atom": -0.328, "band_gap_with_spin_orbit_eV": 0.0, "states_at_fermi_level_with_spin_orbit_per_eV_per_atom": 0.47, "dimensions_of_bonding": 3, "is_polar": false, "nearest_neighbours_Å": {"Ta–Ru": 2.7, "Ta–Ta": 2.74, "Ta–Nb": 2.76}, "neighbours": {"Ta1": "7 Ru at 2.70 to 2.76 Å and 7 Ta (1 at 2.76 and 6 at 3.18 to 3.21 Å)", "Ta2 and Ta5": "4 Ru at 2.73 to 2.79 Å, 7 Ta (1 at 2.80 to 2.84 and 6 at 3.18 to 3.30 Å) and 3 Nb at 2.79 to 2.82 Å", "Ta3": "8 Ta at 2.74 to 2.84 Å, 4 Ru (1 at 3.21, 2 at 3.22 and 1 at 3.28 Å) and 2 Nb at 3.21 Å", "Ta4": "9 Ta (3 at 2.74 to 2.80 and 6 at 3.19 to 3.27 Å), 1 Nb at 2.76 Å and 4 Ru (2 at 2.79, 1 at 2.80 and 1 at 2.88 Å)", "Ta6": "5 Ru at 2.72 to 2.80 Å, 8 Ta (2 at 2.78 and 6 at 3.18 to 3.27 Å) and 1 Nb at 2.81 Å", "Nb": "10 Ta (8 at 2.76 to 2.82 and 2 at 3.21 Å), 2 Nb at 3.22 Å and 2 Ru at 3.26 and 3.27 Å", "Ru1": "8 Ta at 2.72 to 2.80 Å, 5 Ru (1 at 3.13, 2 at 3.16 and 2 at 3.18 Å) and 1 Nb at 3.27 Å", "Ru2": "11 Ta at 2.70 to 3.28 Å and 3 Ru (1 at 3.13 and 2 at 3.16 Å)", "Ru3": "9 Ta (8 at 2.75 to 2.80 and 1 at 3.21 Å), 4 Ru (2 at 3.18 and 2 at 3.21 Å) and 1 Nb at 3.26 Å"}, "lowest_mixture_of_other_formulas": [{"formula": "Ta3NbRu2", "space_group": "Cmmm", "share_of_atoms": 0.6, "formation_energy_eV_per_atom": -0.365, "structure_is_from": "Alexandria"}, {"formula": "Ta3Ru", "space_group": "P4/mmm", "share_of_atoms": 0.4, "formation_energy_eV_per_atom": -0.313, "structure_is_from": "Alexandria"}], "energy_above_that_mixture_meV_per_atom": 24}, "notes_on_the_results": {"notes": ["The relaxed crystal is itself among the listed phases, one from Alexandria.", "No lower state came from starting with parallel or opposed spins."]}, "run_times": {"relaxation_and_ground_state": ["The learned potential PET-MAD, first guess at the structure, which DFT may not use (20 atoms): 12 s on 4 vCPUs (AMD EPYC).", "r²SCAN single point (20 atoms, 32 k-points, spin-polarised): 22 s on 4 vCPUs (Intel Xeon).", "r²SCAN single point, 13 runs: from 6 s (20 atoms, 120 k-points, light settings) to 65 s (40 atoms, 60 k-points, spin-polarised, light settings) on 16 vCPUs, summing to 4.6 min.", "r²SCAN relaxation, 2 runs (20 atoms, 6 steps): 36 s (120 k-points) and 95 s (280 k-points) on 16 vCPUs (Intel Xeon).", "r²SCAN single point with band energies (20 atoms, 140 k-points, bands at 200 k-points): 20 s on 16 vCPUs (AMD EPYC).", "r²SCAN single point with density of states (20 atoms, 72 k-points, 576-point k-mesh for the density of states): 15 s on 16 vCPUs (AMD EPYC).", "r²SCAN+SOC single point with density of states (20 atoms, 72 k-points, 576-point k-mesh for the density of states): 55 s on 16 vCPUs (AMD EPYC).", "Together these used 2.2 vCPU-hours."]}}